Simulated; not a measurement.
{"material": "NbAl₃ on ZnO(0001)", "family": "contacts to zinc oxide and gallium oxide", "design": {"semiconductor": "ZnO", "face": "(0001)", "contact": "NbAl3"}, "name": "NbAl₃ on ZnO(0001)", "semiconductor": "ZnO", "semiconductor_face": "(0001)", "contact": "NbAl3", "contact_structure": "D0₂₂", "contact_space_group": "I4/mmm", "spin": "none, so any magnetic order is left out", "terminating_element": null, "segregated_element": null, "method": "Periodic cells of alternating semiconductor and contact, each with two interfaces and its own orientation of the contact, which takes the strain. The learned potential PET-MAD chose each cell's endings and arrangement. Our DFT code then relaxed all but the semiconductor's middle in r²SCAN (PAW, 480 eV). A barrier joins r²SCAN's Fermi level to the bulk's HSE06 band edges through the electrostatic potential in that middle, with spin–orbit coupling in the valence edge. It is the named face's, and the interface energy is the mean of that face's and the opposite one's. The interface energy is against the bulk semiconductor and the strained contact, whose strain energy is the learned potential's, at the chemical potentials given, which are in the middle of any range that is left free, and against the pure element for any added atoms. That with no reservoir has each cell at the potentials that favour it least, of those that the two crystals allow. A relaxation has settled once its forces are under 0.12 eV/Å and the next step promises under 0.03 eV, or once they are under 0.35 eV/Å and two steps have gained under 0.03 eV.", "check_against_measurements": {"summary": "This method failed its comparison with measurements on such contacts. Against published electron barriers of 28 contacts on ZnO and β-Ga₂O₃, it was 0.57 eV off (root mean square), and 0.28 eV too low on average. The difference between two contacts was 0.75 eV off, which is worse than the 0.25 eV of predicting none, as it makes barriers vary with the metal far more than measured ones do. Compounds and interface energies are unchecked. That comparison came before the search was made to favour stoichiometric faces, and a rerun of most of its cases was still worse than predicting none. The calculated gaps of ZnO and β-Ga₂O₃ are only 2.50 and 4.19 eV, against a measured 3.35 (as quoted in Allen's thesis, University of Canterbury, 2008) and 4.88 (as quoted by Mock et al., Physical Review B 96, 245205, 2017), so hole barriers are probably too low. So these values are this method's, and aren't known to be a real contact's.", "properties": {}}, "notes": ["on this polar face the barrier is rough, as the potential's slope in the semiconductor's middle is followed in a straight line to the face", "every interface is clean and at 0 K; the search lets the outer 3 to 4 Å of each crystal mix, which for a reactive metal can take up most or all of the contact, as that may be only 11 Å thick", "the search is short and can miss the lowest arrangement, and the barriers have no image lowering or band bending", "the k-mesh is shifted to leave out the zone's centre, so states at a band's very edge aren't sampled; a negative barrier means that the Fermi level lies in the band, and its size is rough", "VASP supplied the band edges' small steps from the k-mesh to the true extrema, and the spin–orbit shift", "in choosing the cells, any more or less O than a stoichiometric face has was priced at whichever end of the semiconductor's range of chemical potentials favours it least", "the search could add or remove outer atoms, so the element that meets the contact needn't be the one that usually ends this face"], "caution": "Some of these results are doubtful; see the notes after them.", "electron_barrier_eV": -0.56, "hole_barrier_eV": 3.06, "hse06_band_gap_eV": 2.5, "interface_energy_J_per_m2": -2.74, "interface_energy_with_no_reservoir_J_per_m2": -0.05, "values_are": "means over the cells", "cells_without_a_result": 0, "barrier_standard_error_eV": 0.4, "barrier_standard_error_is": "from these cells' scatter", "chemical_potentials_against_the_elements_eV": {"Zn": -1.64, "O": -1.64, "Nb": -0.96, "Al": -0.32}, "cells": [{"contact_face": "(001)", "contact_strains_percent": [3.5, -0.4], "area_angstrom2": 45.4, "formula": "Al33Nb9O53Zn45", "electron_barrier_eV": -0.96, "hole_barrier_eV": 3.46, "interface_energy_J_per_m2": -2.67, "rough_electron_barrier_at_the_opposite_face_eV": -0.22, "depth_of_the_deepest_atom_whose_bonding_differs_from_the_bulks_angstrom": 5.4, "k_mesh": [6, 4, 1], "largest_force_eV_per_angstrom": 0.105, "relaxation_settled": true, "thickest_mixed_layer_angstrom": 0.9, "contact_atoms": 42, "contact_atoms_over_3.6_angstrom_from_the_semiconductors": 23, "structure_from_the_learned_potential": {"lattice_angstrom": [[0.0, 5.61, 0.0], [-8.097, -2.805, 0.0], [-1.11, 1.474, 40.719]], "species": ["Nb", "Al", "Al", "Al", "Nb", "Nb", "Al", "O", "Al", "Al", "Al", "Al", "O", "O", "O", "O", "O", "O", "Zn", "Zn", "Zn", "Zn", "Zn", "O", "O", "O", "O", "O", "Zn", "Zn", "Zn", "Zn", "Zn", "O", "O", "O", "O", "O", "Zn", "Zn", "Zn", "Zn", "Zn", "O", "O", "O", "O", "O", "Zn", "Zn", "Zn", "Zn", "Zn", "O", "O", "O", "O", "O", "Zn", "Zn", "Zn", "Zn", "Zn", "O", "O", "O", "O", "O", "Zn", "Zn", "Zn", "Zn", "Zn", "O", "O", "O", "O", "O", "Zn", "Zn", "Zn", "Zn", "Zn", "Zn", "Zn", "Zn", "Zn", "Zn", "O", "O", "O", "O", "O", "O", "Zn", "Zn", "O", "Zn", "Zn", "Zn", "O", "O", "O", "Al", "Al", "O", "Al", "O", "O", "O", "O", "O", "Al", "Al", "Al", "Al", "Al", "Al", "Nb", "Al", "Nb", "Nb", "Al", "Al", "Al", "Al", "Al", "Al", "Nb", "Nb", "Nb", "Al", "Al", "Al", "Al", "Al", "Al", "Al", "Al", "Al"], "cartesian_positions_angstrom": [[-0.321, 4.284, -14.987], [-0.342, 1.458, -14.899], [-5.731, 1.474, -14.875], [-2.997, 4.355, -14.888], [-3.053, 1.576, -14.796], [-5.703, -1.326, -14.706], [-3.844, 0.064, -12.758], [-0.216, 4.062, -12.727], [-4.611, 2.795, -12.738], [-1.625, 2.795, -12.665], [-6.879, 0.017, -12.644], [-7.584, 2.868, -12.539], [-0.234, 1.645, -12.531], [-3.317, -0.027, -10.98], [-4.792, 2.772, -10.885], [-6.506, 0.009, -10.844], [-1.735, 2.862, -10.816], [-7.922, 2.791, -10.689], [-1.591, 4.738, -10.203], [-4.898, -0.983, -10.142], [-0.072, 1.885, -10.11], [-3.232, 1.803, -10.106], [-6.36, 1.815, -10.027], [-1.625, 4.699, -8.245], [-4.861, -0.944, -8.209], [-3.237, 1.858, -8.182], [-0.012, 1.886, -8.173], [-6.448, 1.858, -8.113], [-0.006, 0.001, -7.522], [-1.627, 2.838, -7.52], [-3.237, -0.014, -7.509], [-6.478, -0.025, -7.481], [-4.835, 2.811, -7.475], [-6.478, -0.004, -5.538], [-3.239, 0.0, -5.562], [-4.853, 2.809, -5.535], [-0.004, 0.002, -5.567], [-1.623, 2.813, -5.568], [-0.009, 1.868, -4.893], [-4.855, -0.93, -4.883], [-6.484, 1.873, -4.893], [-1.618, 4.677, -4.89], [-3.231, 1.868, -4.89], [0.0, 1.87, -2.929], [-4.858, -0.935, -2.929], [-6.478, 1.87, -2.929], [-1.619, 4.675, -2.929], [-3.239, 1.87, -2.929], [-6.478, 0.0, -2.296], [-3.239, 0.0, -2.296], [-4.858, 2.805, -2.296], [0.0, 0.0, -2.296], [-1.619, 2.805, -2.296], [-6.478, 0.0, -0.316], [-3.239, 0.0, -0.316], [-4.858, 2.805, -0.316], [0.0, 0.0, -0.316], [-1.619, 2.805, -0.316], [0.0, 1.87, 0.316], [-4.858, -0.935, 0.316], [-6.478, 1.87, 0.316], [-1.619, 4.675, 0.316], [-3.239, 1.87, 0.316], [0.0, 1.87, 2.296], [-4.858, -0.935, 2.296], [-6.478, 1.87, 2.296], [-1.619, 4.675, 2.296], [-3.239, 1.87, 2.296], [-6.478, 0.0, 2.929], [-3.239, 0.0, 2.929], [-4.858, 2.805, 2.929], [0.0, 0.0, 2.929], [-1.619, 2.805, 2.929], [-6.478, 0.007, 4.99], [-3.226, -0.003, 4.918], [-4.872, 2.796, 4.965], [-0.002, -0.004, 4.931], [-1.634, 2.821, 4.924], [-0.022, 1.872, 5.324], [-4.834, -0.938, 5.52], [-6.49, 1.884, 5.57], [-1.625, 4.678, 5.668], [-3.243, 1.862, 5.514], [-0.366, 5.446, 7.781], [-2.972, -0.096, 7.767], [-1.625, 3.112, 7.815], [-6.532, -0.037, 8.008], [-4.837, 2.801, 8.011], [-4.807, -0.879, 7.582], [-6.582, 1.916, 7.656], [-0.159, 1.775, 8.225], [-3.176, 1.872, 7.578], [-1.82, 4.667, 9.195], [-6.423, 0.008, 10.096], [-6.379, 1.868, 10.356], [-4.742, -0.834, 10.41], [-4.748, 2.892, 10.102], [-8.058, -1.056, 10.275], [-3.141, 2.09, 10.733], [-1.64, 4.702, 11.06], [-3.561, 0.308, 11.358], [-1.381, 2.569, 11.311], [-7.786, 2.822, 11.27], [-3.368, 0.091, 13.129], [-7.553, 2.723, 13.046], [-2.199, 4.391, 13.013], [-1.261, 2.803, 13.124], [-7.794, 1.007, 13.439], [-2.776, 1.701, 13.678], [-0.213, 1.35, 13.693], [-4.934, -0.245, 13.95], [-5.989, 2.634, 13.956], [-6.335, 0.871, 14.601], [-5.198, -1.734, 15.082], [-2.879, 1.764, 15.49], [-0.123, 1.477, 15.501], [-4.138, 0.149, 17.262], [-6.835, 2.834, 17.264], [-6.798, 0.09, 17.293], [-1.418, 3.078, 17.324], [-4.142, 2.997, 17.419], [-1.461, 0.241, 17.401], [-0.085, 1.58, 19.438], [-5.483, 1.542, 19.45], [-2.797, 4.403, 19.471], [-0.074, 4.378, 19.451], [-5.497, -1.25, 19.458], [-2.782, 1.597, 19.466], [-4.149, 0.175, 21.621], [-1.43, 2.985, 21.608], [-6.826, 2.963, 21.62], [-1.437, 0.182, 21.571], [-6.839, 0.163, 21.595], [-4.136, 2.98, 21.59], [-2.786, 1.576, 23.734], [-0.087, 4.37, 23.733], [-5.484, -1.212, 23.771], [-2.782, 4.399, 23.721], [-0.085, 1.548, 23.74], [-5.483, 1.589, 23.769]]}, "structure_relaxed_in_r2scan": {"lattice_angstrom": [[0.0, 5.61, 0.0], [-8.097, -2.805, 0.0], [-1.125, 1.47, 40.761]], "species": ["Nb", "Al", "Al", "Al", "Nb", "Nb", "Al", "O", "Al", "Al", "Al", "Al", "O", "O", "O", "O", "O", "O", "Zn", "Zn", "Zn", "Zn", "Zn", "O", "O", "O", "O", "O", "Zn", "Zn", "Zn", "Zn", "Zn", "O", "O", "O", "O", "O", "Zn", "Zn", "Zn", "Zn", "Zn", "O", "O", "O", "O", "O", "Zn", "Zn", "Zn", "Zn", "Zn", "O", "O", "O", "O", "O", "Zn", "Zn", "Zn", "Zn", "Zn", "O", "O", "O", "O", "O", "Zn", "Zn", "Zn", "Zn", "Zn", "O", "O", "O", "O", "O", "Zn", "Zn", "Zn", "Zn", "Zn", "Zn", "Zn", "Zn", "Zn", "Zn", "O", "O", "O", "O", "O", "O", "Zn", "Zn", "O", "Zn", "Zn", "Zn", "O", "O", "O", "Al", "Al", "O", "Al", "O", "O", "O", "O", "O", "Al", "Al", "Al", "Al", "Al", "Al", "Nb", "Al", "Nb", "Nb", "Al", "Al", "Al", "Al", "Al", "Al", "Nb", "Nb", "Nb", "Al", "Al", "Al", "Al", "Al", "Al", "Al", "Al", "Al"], "cartesian_positions_angstrom": [[-0.306, 4.273, -14.991], [-0.324, 1.443, -14.979], [-5.726, 1.484, -14.895], [-2.978, 4.37, -14.917], [-3.042, 1.606, -14.779], [-5.681, -1.306, -14.709], [-3.858, 0.101, -12.766], [-0.225, 4.044, -12.746], [-4.648, 2.806, -12.719], [-1.595, 2.738, -12.665], [-6.871, 0.02, -12.64], [-7.596, 2.841, -12.521], [-0.18, 1.642, -12.487], [-3.337, -0.032, -10.997], [-4.79, 2.795, -10.873], [-6.497, 0.021, -10.835], [-1.75, 2.859, -10.833], [-7.948, 2.767, -10.68], [-1.614, 4.728, -10.209], [-4.9, -0.97, -10.131], [-0.069, 1.881, -10.127], [-3.241, 1.803, -10.118], [-6.36, 1.827, -10.031], [-1.632, 4.695, -8.25], [-4.865, -0.944, -8.201], [-3.24, 1.854, -8.19], [-0.016, 1.886, -8.186], [-6.448, 1.86, -8.115], [-0.01, 0.001, -7.534], [-1.63, 2.834, -7.527], [-3.239, -0.012, -7.51], [-6.484, -0.022, -7.486], [-4.833, 2.808, -7.476], [-6.48, -0.006, -5.537], [-3.239, -0.002, -5.558], [-4.853, 2.807, -5.531], [-0.006, -0.0, -5.57], [-1.623, 2.811, -5.568], [-0.01, 1.866, -4.9], [-4.856, -0.931, -4.89], [-6.485, 1.872, -4.9], [-1.618, 4.675, -4.897], [-3.231, 1.867, -4.895], [0.0, 1.87, -2.929], [-4.858, -0.935, -2.929], [-6.478, 1.87, -2.929], [-1.619, 4.675, -2.929], [-3.239, 1.87, -2.929], [-6.478, 0.0, -2.296], [-3.239, 0.0, -2.296], [-4.858, 2.805, -2.296], [0.0, 0.0, -2.296], [-1.619, 2.805, -2.296], [-6.478, 0.0, -0.316], [-3.239, 0.0, -0.316], [-4.858, 2.805, -0.316], [0.0, 0.0, -0.316], [-1.619, 2.805, -0.316], [0.0, 1.87, 0.316], [-4.858, -0.935, 0.316], [-6.478, 1.87, 0.316], [-1.619, 4.675, 0.316], [-3.239, 1.87, 0.316], [0.0, 1.87, 2.296], [-4.858, -0.935, 2.296], [-6.478, 1.87, 2.296], [-1.619, 4.675, 2.296], [-3.239, 1.87, 2.296], [-6.478, 0.0, 2.929], [-3.239, 0.0, 2.929], [-4.858, 2.805, 2.929], [0.0, 0.0, 2.929], [-1.619, 2.805, 2.929], [-6.482, 0.013, 4.969], [-3.216, -0.012, 4.917], [-4.871, 2.799, 4.95], [-0.006, -0.006, 4.917], [-1.633, 2.823, 4.92], [-0.019, 1.868, 5.34], [-4.84, -0.933, 5.518], [-6.489, 1.89, 5.583], [-1.616, 4.674, 5.724], [-3.244, 1.858, 5.506], [-0.352, 5.455, 7.812], [-2.989, -0.073, 7.811], [-1.624, 3.096, 7.856], [-6.498, -0.054, 8.033], [-4.84, 2.794, 8.042], [-4.783, -0.896, 7.561], [-6.583, 1.903, 7.661], [-0.153, 1.783, 8.232], [-3.173, 1.882, 7.558], [-1.774, 4.68, 9.174], [-6.429, 0.021, 10.104], [-6.413, 1.894, 10.352], [-4.782, -0.84, 10.482], [-4.746, 2.89, 10.118], [-8.061, -1.063, 10.27], [-3.166, 2.058, 10.778], [-1.629, 4.689, 11.062], [-3.521, 0.264, 11.379], [-1.39, 2.573, 11.292], [-7.818, 2.821, 11.301], [-3.33, 0.071, 13.16], [-7.573, 2.685, 13.072], [-2.16, 4.38, 13.028], [-1.239, 2.787, 13.094], [-7.774, 0.962, 13.432], [-2.768, 1.71, 13.673], [-0.233, 1.321, 13.704], [-4.903, -0.262, 13.963], [-6.018, 2.624, 13.989], [-6.323, 0.85, 14.63], [-5.169, -1.759, 15.087], [-2.937, 1.831, 15.471], [-0.088, 1.498, 15.493], [-4.155, 0.17, 17.284], [-6.849, 2.855, 17.318], [-6.824, 0.076, 17.283], [-1.426, 3.109, 17.357], [-4.138, 3.008, 17.415], [-1.478, 0.295, 17.382], [-0.097, 1.587, 19.451], [-5.487, 1.541, 19.46], [-2.801, 4.423, 19.485], [-0.089, 4.394, 19.473], [-5.499, -1.256, 19.464], [-2.79, 1.609, 19.475], [-4.161, 0.171, 21.636], [-1.434, 2.996, 21.618], [-6.832, 2.974, 21.632], [-1.448, 0.186, 21.584], [-6.845, 0.17, 21.598], [-4.131, 2.98, 21.589], [-2.791, 1.574, 23.747], [-0.093, 4.383, 23.749], [-5.487, -1.214, 23.775], [-2.786, 4.4, 23.741], [-0.096, 1.541, 23.74], [-5.484, 1.596, 23.76]]}}, {"contact_face": "(112)", "contact_strains_percent": [3.5, -4.3], "area_angstrom2": 54.5, "formula": "Al36Nb8O63Zn54", "electron_barrier_eV": -0.16, "hole_barrier_eV": 2.66, "interface_energy_J_per_m2": -2.81, "rough_electron_barrier_at_the_opposite_face_eV": -0.24, "depth_of_the_deepest_atom_whose_bonding_differs_from_the_bulks_angstrom": 5.2, "k_mesh": [6, 4, 1], "largest_force_eV_per_angstrom": 0.073, "relaxation_settled": true, "thickest_mixed_layer_angstrom": 1.5, "contact_atoms": 44, "contact_atoms_over_3.6_angstrom_from_the_semiconductors": 17, "structure_from_the_learned_potential": {"lattice_angstrom": [[0.0, 5.61, 0.0], [-9.716, 0.0, 0.0], [-1.239, 0.545, 38.255]], "species": ["Al", "Al", "Nb", "Al", "Al", "Al", "Al", "Nb", "O", "O", "Al", "Al", "Al", "Al", "Al", "O", "O", "O", "O", "O", "O", "Zn", "Zn", "Zn", "Zn", "Zn", "Zn", "O", "O", "O", "O", "O", "O", "Zn", "Zn", "Zn", "Zn", "Zn", "Zn", "O", "O", "O", "O", "O", "O", "Zn", "Zn", "Zn", "Zn", "Zn", "Zn", "O", "O", "O", "O", "O", "O", "Zn", "Zn", "Zn", "Zn", "Zn", "Zn", "O", "O", "O", "O", "O", "O", "Zn", "Zn", "Zn", "Zn", "Zn", "Zn", "O", "O", "O", "O", "O", "O", "Zn", "Zn", "Zn", "Zn", "Zn", "Zn", "O", "O", "O", "O", "O", "O", "Zn", "Zn", "Zn", "Zn", "Zn", "Zn", "Zn", "Zn", "Zn", "O", "O", "O", "O", "O", "Zn", "Zn", "O", "Zn", "Zn", "Zn", "O", "O", "Zn", "Zn", "O", "Zn", "O", "Zn", "O", "Al", "O", "Al", "O", "O", "O", "O", "O", "O", "Al", "Al", "Al", "O", "Al", "Al", "Al", "Al", "Al", "Nb", "Al", "Al", "Nb", "Al", "Al", "Al", "Al", "Al", "Al", "Al", "Nb", "Nb", "Al", "Al", "Al", "Al", "Al", "Al", "Nb", "Nb"], "cartesian_positions_angstrom": [[-6.236, 5.503, -15.179], [-1.415, 2.851, -15.054], [-3.906, 4.127, -15.062], [-6.254, 2.768, -14.946], [-3.812, 1.352, -14.918], [-8.666, 1.374, -14.846], [-1.435, 5.504, -14.891], [-8.68, 4.184, -14.916], [-1.558, 0.311, -13.037], [-3.85, 4.164, -12.902], [-6.938, 0.299, -12.728], [-7.992, 2.759, -12.672], [-4.676, 2.608, -12.632], [-9.628, 5.439, -12.607], [-3.251, 0.154, -12.504], [-6.482, 5.568, -10.976], [-8.089, 2.825, -10.846], [-4.884, 2.768, -10.814], [-9.671, 5.567, -10.81], [-3.237, 0.061, -10.712], [-1.614, 2.838, -10.709], [-4.864, 4.654, -10.167], [-0.063, 1.891, -10.165], [-6.483, 1.823, -10.136], [-1.621, 4.634, -10.09], [-8.062, 4.653, -10.081], [-3.169, 1.956, -10.065], [-4.872, 4.673, -8.218], [-6.482, 1.856, -8.207], [-9.695, 1.861, -8.197], [-8.079, 4.67, -8.164], [-1.614, 4.695, -8.137], [-3.254, 1.88, -8.123], [-1.601, 2.804, -7.515], [-3.251, 5.609, -7.509], [-4.874, 2.813, -7.505], [-8.099, 2.788, -7.506], [-9.71, 0.01, -7.498], [-6.463, 5.609, -7.491], [-6.476, 0.003, -5.548], [-8.094, 2.806, -5.555], [-3.245, 0.0, -5.549], [-4.866, 2.81, -5.552], [0.005, 0.002, -5.543], [-1.615, 2.806, -5.552], [-8.097, 4.673, -4.892], [-0.001, 1.872, -4.892], [-4.856, 4.675, -4.888], [-6.479, 1.872, -4.889], [-1.621, 4.675, -4.898], [-3.239, 1.872, -4.9], [-8.097, 4.675, -2.929], [0.0, 1.87, -2.929], [-4.858, 4.675, -2.929], [-6.478, 1.87, -2.929], [-1.619, 4.675, -2.929], [-3.239, 1.87, -2.929], [-6.478, 0.0, -2.296], [-8.097, 2.805, -2.296], [-3.239, 0.0, -2.296], [-4.858, 2.805, -2.296], [0.0, 0.0, -2.296], [-1.619, 2.805, -2.296], [-6.478, 0.0, -0.316], [-8.097, 2.805, -0.316], [-3.239, 0.0, -0.316], [-4.858, 2.805, -0.316], [0.0, 0.0, -0.316], [-1.619, 2.805, -0.316], [-8.097, 4.675, 0.316], [0.0, 1.87, 0.316], [-4.858, 4.675, 0.316], [-6.478, 1.87, 0.316], [-1.619, 4.675, 0.316], [-3.239, 1.87, 0.316], [-8.097, 4.675, 2.296], [0.0, 1.87, 2.296], [-4.858, 4.675, 2.296], [-6.478, 1.87, 2.296], [-1.619, 4.675, 2.296], [-3.239, 1.87, 2.296], [-6.478, 0.0, 2.929], [-8.097, 2.805, 2.929], [-3.239, 0.0, 2.929], [-4.858, 2.805, 2.929], [0.0, 0.0, 2.929], [-1.619, 2.805, 2.929], [-6.514, 0.02, 4.899], [-8.112, 2.774, 4.92], [-3.185, 0.021, 4.904], [-4.864, 2.835, 4.912], [-0.024, -0.022, 4.956], [-1.617, 2.796, 4.954], [-8.115, 4.638, 5.478], [-0.0, 1.847, 5.55], [-4.853, 4.718, 5.592], [-6.469, 1.906, 5.53], [-1.618, 4.641, 5.563], [-3.266, 1.898, 5.524], [-6.289, 5.457, 7.6], [-1.646, 2.561, 8.215], [-3.5, 5.361, 7.594], [-9.692, 1.806, 7.565], [-6.49, 1.81, 7.567], [-1.666, 4.553, 7.767], [-3.276, 1.74, 7.566], [-4.945, 4.602, 8.723], [-4.877, 2.636, 8.28], [0.101, -0.071, 8.115], [-8.039, 4.594, 7.503], [-8.075, 2.766, 8.237], [-4.962, 4.397, 10.591], [-1.474, 4.238, 10.088], [-4.806, 2.388, 10.349], [0.032, -0.097, 10.153], [-3.047, 1.594, 10.66], [-8.34, 4.52, 11.268], [-8.189, 2.761, 10.274], [-0.207, 1.806, 10.656], [-3.03, 5.086, 11.026], [-6.591, 1.923, 11.0], [-6.499, -0.104, 11.411], [-2.916, 4.502, 12.705], [-4.514, 1.42, 13.029], [-5.715, 5.699, 12.999], [0.292, 1.627, 12.837], [-2.196, 2.957, 13.209], [-4.626, 4.306, 13.146], [-6.815, 2.693, 12.96], [0.179, 4.432, 12.944], [-2.112, 0.198, 13.561], [-0.474, 3.039, 13.825], [-0.35, 0.245, 13.868], [-7.924, 1.8, 13.992], [-6.978, 0.266, 14.188], [-5.336, 2.841, 13.959], [-3.084, 1.597, 14.133], [-6.84, 0.5, 16.128], [0.284, 4.709, 16.277], [-4.496, 4.773, 16.315], [0.378, 1.91, 16.305], [-2.061, 3.293, 16.426], [-6.887, 3.204, 16.378], [-4.402, 1.977, 16.466], [-2.077, 0.59, 16.515], [-5.476, 3.326, 18.652], [-0.613, 3.314, 18.677], [-7.901, 1.898, 18.622], [-3.042, 1.929, 18.765], [-5.492, 0.526, 18.627], [-0.61, 0.511, 18.678], [-3.033, 4.732, 18.655], [-7.917, 4.712, 18.526], [-4.073, 0.492, 20.977], [-8.938, 0.516, 20.933], [-6.529, 4.699, 20.855], [-1.62, 4.717, 20.973], [-4.078, 3.33, 20.955], [-8.921, 3.294, 20.975], [-1.631, 1.91, 21.067], [-6.501, 1.911, 20.969]]}, "structure_relaxed_in_r2scan": {"lattice_angstrom": [[0.0, 5.61, 0.0], [-9.716, 0.0, 0.0], [-1.264, 0.562, 38.233]], "species": ["Al", "Al", "Nb", "Al", "Al", "Al", "Al", "Nb", "O", "O", "Al", "Al", "Al", "Al", "Al", "O", "O", "O", "O", "O", "O", "Zn", "Zn", "Zn", "Zn", "Zn", "Zn", "O", "O", "O", "O", "O", "O", "Zn", "Zn", "Zn", "Zn", "Zn", "Zn", "O", "O", "O", "O", "O", "O", "Zn", "Zn", "Zn", "Zn", "Zn", "Zn", "O", "O", "O", "O", "O", "O", "Zn", "Zn", "Zn", "Zn", "Zn", "Zn", "O", "O", "O", "O", "O", "O", "Zn", "Zn", "Zn", "Zn", "Zn", "Zn", "O", "O", "O", "O", "O", "O", "Zn", "Zn", "Zn", "Zn", "Zn", "Zn", "O", "O", "O", "O", "O", "O", "Zn", "Zn", "Zn", "Zn", "Zn", "Zn", "Zn", "Zn", "Zn", "O", "O", "O", "O", "O", "Zn", "Zn", "O", "Zn", "Zn", "Zn", "O", "O", "Zn", "Zn", "O", "Zn", "O", "Zn", "O", "Al", "O", "Al", "O", "O", "O", "O", "O", "O", "Al", "Al", "Al", "O", "Al", "Al", "Al", "Al", "Al", "Nb", "Al", "Al", "Nb", "Al", "Al", "Al", "Al", "Al", "Al", "Al", "Nb", "Nb", "Al", "Al", "Al", "Al", "Al", "Al", "Nb", "Nb"], "cartesian_positions_angstrom": [[-6.24, 5.458, -15.114], [-1.431, 2.825, -14.985], [-3.912, 4.11, -15.03], [-6.269, 2.701, -14.876], [-3.826, 1.334, -14.894], [-8.639, 1.32, -14.879], [-1.46, 5.502, -14.837], [-8.711, 4.134, -14.929], [-1.521, 0.286, -12.998], [-3.861, 4.18, -12.838], [-6.837, 0.505, -12.708], [-8.21, 2.744, -12.639], [-4.557, 2.58, -12.592], [-9.567, 5.476, -12.62], [-3.22, 0.165, -12.483], [-6.486, 5.594, -10.966], [-8.148, 2.86, -10.81], [-4.899, 2.783, -10.796], [-9.659, 5.565, -10.803], [-3.198, 0.04, -10.673], [-1.619, 2.813, -10.648], [-4.859, 4.677, -10.197], [-0.069, 1.857, -10.141], [-6.522, 1.864, -10.162], [-1.59, 4.624, -10.097], [-8.048, 4.688, -10.078], [-3.197, 1.936, -10.065], [-4.874, 4.679, -8.221], [-6.491, 1.863, -8.213], [-9.698, 1.853, -8.161], [-8.076, 4.677, -8.147], [-1.606, 4.691, -8.119], [-3.263, 1.878, -8.105], [-1.609, 2.802, -7.526], [-3.25, 5.603, -7.525], [-4.884, 2.821, -7.524], [-8.099, 2.795, -7.514], [-9.707, 0.002, -7.488], [-6.456, 5.621, -7.507], [-6.473, 0.004, -5.547], [-8.093, 2.804, -5.548], [-3.246, -0.004, -5.547], [-4.869, 2.809, -5.554], [0.007, -0.001, -5.524], [-1.617, 2.802, -5.545], [-8.091, 4.673, -4.9], [-0.002, 1.873, -4.901], [-4.856, 4.674, -4.898], [-6.477, 1.872, -4.898], [-1.624, 4.672, -4.907], [-3.242, 1.87, -4.913], [-8.097, 4.675, -2.929], [0.0, 1.87, -2.929], [-4.858, 4.675, -2.929], [-6.478, 1.87, -2.929], [-1.619, 4.675, -2.929], [-3.239, 1.87, -2.929], [-6.478, 0.0, -2.296], [-8.097, 2.805, -2.296], [-3.239, 0.0, -2.296], [-4.858, 2.805, -2.296], [0.0, 0.0, -2.296], [-1.619, 2.805, -2.296], [-6.478, 0.0, -0.316], [-8.097, 2.805, -0.316], [-3.239, 0.0, -0.316], [-4.858, 2.805, -0.316], [0.0, 0.0, -0.316], [-1.619, 2.805, -0.316], [-8.097, 4.675, 0.316], [0.0, 1.87, 0.316], [-4.858, 4.675, 0.316], [-6.478, 1.87, 0.316], [-1.619, 4.675, 0.316], [-3.239, 1.87, 0.316], [-8.097, 4.675, 2.296], [0.0, 1.87, 2.296], [-4.858, 4.675, 2.296], [-6.478, 1.87, 2.296], [-1.619, 4.675, 2.296], [-3.239, 1.87, 2.296], [-6.478, 0.0, 2.929], [-8.097, 2.805, 2.929], [-3.239, 0.0, 2.929], [-4.858, 2.805, 2.929], [0.0, 0.0, 2.929], [-1.619, 2.805, 2.929], [-6.502, 0.031, 4.894], [-8.1, 2.787, 4.91], [-3.165, 0.046, 4.877], [-4.856, 2.846, 4.901], [-0.004, -0.014, 4.934], [-1.603, 2.812, 4.942], [-8.097, 4.65, 5.503], [0.011, 1.857, 5.55], [-4.832, 4.721, 5.589], [-6.458, 1.913, 5.553], [-1.612, 4.666, 5.577], [-3.255, 1.91, 5.544], [-6.276, 5.489, 7.628], [-1.604, 2.663, 8.187], [-3.494, 5.414, 7.608], [-9.673, 1.832, 7.554], [-6.489, 1.84, 7.581], [-1.642, 4.634, 7.688], [-3.236, 1.799, 7.584], [-4.937, 4.624, 8.746], [-4.858, 2.663, 8.31], [0.105, -0.037, 8.151], [-8.035, 4.623, 7.518], [-8.076, 2.798, 8.274], [-4.923, 4.364, 10.614], [-1.396, 4.224, 10.139], [-4.824, 2.354, 10.339], [0.072, -0.053, 10.172], [-3.084, 1.52, 10.758], [-8.322, 4.529, 11.281], [-8.184, 2.78, 10.29], [-0.279, 1.834, 10.674], [-2.994, 4.969, 11.066], [-6.609, 1.893, 10.994], [-6.485, -0.118, 11.439], [-2.894, 4.485, 12.755], [-4.467, 1.397, 13.007], [-5.694, 5.696, 13.018], [0.311, 1.636, 12.811], [-2.165, 2.968, 13.294], [-4.616, 4.292, 13.157], [-6.787, 2.66, 12.965], [0.18, 4.444, 12.958], [-2.091, 0.196, 13.581], [-0.426, 3.024, 13.831], [-0.325, 0.275, 13.864], [-7.901, 1.78, 14.002], [-6.957, 0.245, 14.207], [-5.301, 2.809, 13.942], [-3.065, 1.587, 14.173], [-6.877, 0.46, 16.134], [0.236, 4.696, 16.329], [-4.535, 4.742, 16.343], [0.35, 1.891, 16.309], [-2.101, 3.232, 16.465], [-6.914, 3.153, 16.411], [-4.437, 1.938, 16.475], [-2.102, 0.573, 16.531], [-5.509, 3.32, 18.676], [-0.644, 3.304, 18.707], [-7.93, 1.878, 18.634], [-3.104, 1.908, 18.771], [-5.533, 0.488, 18.649], [-0.643, 0.479, 18.709], [-3.07, 4.717, 18.65], [-7.948, 4.69, 18.536], [-4.113, 0.494, 20.993], [-8.974, 0.502, 20.959], [-6.565, 4.687, 20.886], [-1.708, 4.705, 20.995], [-4.114, 3.294, 20.972], [-8.956, 3.279, 21.002], [-1.671, 1.894, 21.047], [-6.54, 1.898, 20.953]]}}], "notes_on_the_results": {"notes": ["in cells 1 and 2 one or more of the contact's atoms have at least four O neighbours, as in their oxide, which the mixed layer's thickness can miss; the barrier is that of this reacted interface", "in cells 1 and 2 the two interfaces together hold much more O than the semiconductor's formula gives, as the search could add and remove atoms; a real contact with less O to draw on could have another barrier", "at electron barriers under 0.37 eV the Fermi level is inside r²SCAN's own conduction band, whose electrons may hold the barrier up", "a negative interface energy may mean that the two crystals gain by reacting, or may come from where a free chemical potential was put in its range. The barrier is that of the arrangements found, and another search could give a different one", "the search could add or remove atoms at the chemical potentials given, as if from a reservoir, and the interface energy includes what that gained; had the two crystals been their only source, with pure elements left over, the same cells would give −0.05 J/m², or less if those elements reacted in turn"]}, "run_times": ["structure search with the learned potential PET-MAD, 2 runs (140 to 161 atoms): 556 to 691 s each on 16 vCPUs (Intel Xeon).", "r²SCAN relaxation in our DFT code, 2 runs (140 to 161 atoms): 98 to 262 s each on 16 vCPUs (AMD EPYC).", "r²SCAN single point in our DFT code (140 atoms): 1,535 s on 16 vCPUs (Intel Xeon).", "r²SCAN single point in our DFT code (161 atoms): 249 s on 16 vCPUs (Intel Xeon)."]}